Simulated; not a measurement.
{"material": "amorphous Si₅₀Al₃₃Ca₁₇ oxide", "family": "silicate glasses and oxynitrides", "design": {"base": "Si", "second": "Al", "second_percent": 33, "third": "Ca", "third_percent": 17, "fourth": null, "fourth_percent": 0, "nitrogen": 0}, "nominal_atomic_percent": {"Al": 12.38, "Ca": 6.38, "O": 62.48, "Si": 18.76}, "method": "One cell of this glass, which learned potentials quenched from the melt and DFT then relaxed. One cell's values scatter about the glass's. Springs kept the hot anions from pairing. So fast a quench leaves more disorder than a real glass has, and the composition may really crystallise or unmix. VASP then calculated the cells in r²SCAN+rVV10 at one k-point, without spin. A cell counts as relaxed if no force is over 0.15 eV/Å. A learned potential proposes how the ions follow a strain or a field, and directions in which it slides are pinned. That can leave one cell's modulus a fifth too high. The moduli are Voigt's averages, an upper bound. Neighbours are counted within 1.32 times the cation's usual distance to its three nearest anions, and their means are over the cations. The mean bond length averages each kind of bond's median. The formation energy is from the elements' crystals and molecules, whose runs had their own cutoff and k-meshes, with no correction. The electrons' responses are plain r²SCAN's. The spectrum is of independent electrons on a finer mesh, with the empty bands raised by HSE06's shift. Tauc's line is fitted where α is 30,000 to 200,000 per cm, and no gap is given where it ends well below the cells' lowest transitions. The index is at 633 nm, from ε∞ in a finite field, with that spectrum's dispersion.", "check_against_measurements": {"summary": "Against measurements on dense films and bulk glasses of oxides and oxynitrides, this method's mean error, and its root-mean-square error in a change, were: density 1% low and 5% (45 cases); Young's modulus 18% low and 21% (29 cases); index 1% high and 3% (34 cases); dielectric constant κ 3% low and 37% (76 cases); Tauc gap 13% low and 23% (31 cases, and 1 with no value). Over amorphous materials of all sorts, they were 1% high and 2% for 50 bond lengths, and 1% high and 13% for 53 coordination numbers. No formation energy or thermal conductivity was compared.", "properties": {"density": {"bar": "met", "least_change_taken_as_resolved": "12%"}, "Young's modulus": {"bar": "missed, with an error in a change of 21% (23% among films), against a bar of 11% and 64% for predicting no change", "least_change_taken_as_resolved": "26%"}, "refractive index": {"bar": "missed, with an error in a change of 4.1% among films, against a bar of 3.5% and 19% for predicting no change", "least_change_taken_as_resolved": "7%"}, "dielectric constant κ": {"bar": "missed, with an error in a change of 37% (45% among films), against a bar of 15% and 90% for predicting no change", "least_change_taken_as_resolved": "57%"}, "Tauc gap": {"bar": "missed, with an error in a change of 23%, against a bar of 9% and 39% for predicting no change", "least_change_taken_as_resolved": "26%"}, "mean bond length": {"bar": "missed, with an error in a change of 2.7% among films, against a bar of 2% and 22% for predicting no change", "least_change_taken_as_resolved": "4%"}, "mean coordination number": {"bar": "missed, with an error in a change of 13% (15% among films), against a bar of 10% and 69% for predicting no change", "least_change_taken_as_resolved": "17%"}}}, "atoms_in_the_cell": {"Al": 12, "Ca": 6, "O": 60, "Si": 18}, "density_g_per_cm3": 2.682, "youngs_modulus_gpa": 80.803, "mean_coordination": 4.417, "mean_bond_length_angstrom": 1.872, "formation_energy_ev_per_atom": -3.144, "bulk_modulus_gpa": 49.024, "shear_modulus_gpa": 32.973, "failures": [], "structure_from_the_learned_potential": {"cubic_cell_side_angstrom": 10.814, "positions_angstrom": {"Al": [[9.864, 3.015, 7.803], [7.185, 0.48, 3.634], [6.17, 1.703, 0.995], [7.358, 2.939, 5.808], [0.48, 6.579, 0.633], [8.565, 2.867, 2.923], [5.639, 8.059, 0.206], [4.231, 6.75, 7.193], [9.015, 2.978, 10.76], [1.83, 9.377, 4.159], [4.351, 4.207, 9.054], [4.655, 1.7, 7.332]], "Ca": [[0.384, 1.847, 5.23], [3.507, 0.397, 9.911], [8.102, 9.623, 1.171], [6.623, 4.842, 1.129], [2.371, 5.593, 4.176], [1.373, 6.026, 8.382]], "O": [[8.635, 4.579, 2.989], [10.304, 6.717, 9.996], [6.419, 6.582, 10.476], [9.874, 6.144, 4.736], [3.104, 6.336, 1.882], [9.054, 2.929, 6.278], [6.398, 1.668, 10.057], [1.003, 7.883, 4.589], [8.729, 10.41, 3.345], [6.512, 4.437, 5.534], [10.188, 10.763, 1.327], [10.01, 1.893, 3.213], [4.35, 1.365, 0.833], [5.488, 3.131, 1.916], [1.944, 3.285, 4.789], [1.289, 5.812, 6.133], [6.306, 8.197, 1.857], [1.809, 0.621, 0.366], [6.007, 5.93, 3.32], [3.492, 5.416, 8.092], [1.61, 5.367, 10.789], [6.663, 0.341, 1.979], [8.785, 4.702, 10.722], [10.342, 4.536, 8.533], [6.111, 4.423, 8.998], [2.812, 3.665, 1.706], [4.259, 2.223, 5.787], [8.603, 8.671, 8.448], [4.221, 4.803, 10.728], [7.702, 0.166, 8.432], [2.882, 8.821, 2.872], [0.601, 10.637, 3.793], [8.158, 5.985, 8.526], [3.96, 8.416, 0.381], [4.247, 0.007, 7.608], [1.378, 8.043, 0.805], [2.568, 10.1, 5.581], [6.342, 9.178, 7.176], [4.244, 4.208, 4.101], [8.515, 8.927, 5.81], [7.461, 2.175, 4.146], [4.448, 6.27, 5.494], [10.549, 2.302, 0.19], [1.871, 10.393, 8.154], [6.501, 10.637, 5.052], [6.506, 9.254, 10.011], [6.431, 8.104, 4.597], [0.333, 1.787, 7.637], [10.528, 0.081, 9.604], [8.323, 7.157, 2.853], [10.66, 6.102, 2.182], [8.615, 2.521, 9.025], [6.495, 2.124, 7.303], [10.478, 7.586, 6.959], [7.922, 2.58, 1.265], [3.288, 8.245, 7.383], [3.59, 1.802, 3.314], [5.777, 6.884, 7.955], [10.331, 10.222, 7.054], [3.977, 2.539, 8.687]], "Si": [[7.236, 1.67, 8.719], [3.958, 2.497, 1.901], [3.052, 9.821, 7.084], [7.171, 9.454, 8.542], [9.477, 8.844, 7.092], [0.383, 0.232, 8.148], [6.588, 5.958, 8.942], [0.28, 0.784, 0.179], [9.425, 5.974, 3.191], [6.919, 9.23, 5.662], [2.83, 8.011, 1.491], [5.386, 5.205, 4.712], [2.937, 5.038, 0.828], [3.454, 2.817, 4.575], [9.384, 5.519, 9.445], [6.738, 7.396, 3.194], [0.244, 6.879, 5.589], [10.14, 0.279, 2.937]]}}, "structure_relaxed_by_dft": {"cubic_cell_side_angstrom": 10.791, "positions_angstrom": {"Al": [[9.857, 3.014, 7.785], [7.142, 0.475, 3.637], [6.152, 1.701, 0.991], [7.344, 2.93, 5.794], [0.478, 6.588, 0.618], [8.526, 2.868, 2.919], [5.629, 8.054, 0.188], [4.205, 6.712, 7.153], [9.006, 2.982, 10.74], [1.834, 9.375, 4.153], [4.353, 4.185, 9.047], [4.644, 1.684, 7.333]], "Ca": [[0.365, 1.835, 5.231], [3.516, 0.319, 9.926], [8.083, 9.602, 1.18], [6.578, 4.826, 1.069], [2.371, 5.567, 4.151], [1.392, 6.035, 8.362]], "O": [[8.618, 4.574, 2.988], [10.284, 6.73, 9.961], [6.414, 6.595, 10.407], [9.889, 6.101, 4.734], [3.103, 6.351, 1.874], [9.039, 2.907, 6.263], [6.392, 1.66, 10.035], [0.997, 7.887, 4.571], [8.692, 10.386, 3.355], [6.496, 4.426, 5.526], [10.153, 10.74, 1.336], [9.969, 1.894, 3.216], [4.337, 1.369, 0.824], [5.47, 3.128, 1.923], [1.92, 3.28, 4.793], [1.344, 5.827, 6.121], [6.294, 8.158, 1.838], [1.809, 0.587, 0.373], [5.987, 5.902, 3.3], [3.494, 5.391, 8.088], [1.617, 5.384, 10.754], [6.642, 0.339, 1.977], [8.774, 4.705, 10.688], [10.348, 4.536, 8.503], [6.117, 4.403, 9.0], [2.794, 3.677, 1.708], [4.217, 2.187, 5.79], [8.593, 8.655, 8.447], [4.233, 4.808, 10.716], [7.714, 0.184, 8.397], [2.891, 8.838, 2.866], [0.597, 10.622, 3.797], [8.158, 5.967, 8.464], [3.951, 8.42, 0.362], [4.25, 10.779, 7.617], [1.371, 8.053, 0.802], [2.562, 10.088, 5.581], [6.326, 9.151, 7.183], [4.231, 4.168, 4.091], [8.49, 8.89, 5.798], [7.425, 2.172, 4.139], [4.409, 6.246, 5.454], [10.534, 2.295, 0.191], [1.869, 10.356, 8.154], [6.475, 10.616, 5.065], [6.489, 9.267, 9.995], [6.389, 8.087, 4.588], [0.34, 1.78, 7.633], [10.495, 0.068, 9.593], [8.31, 7.159, 2.887], [10.633, 6.108, 2.164], [8.605, 2.538, 9.005], [6.478, 2.125, 7.28], [10.464, 7.558, 6.952], [7.899, 2.58, 1.258], [3.279, 8.211, 7.374], [3.549, 1.784, 3.303], [5.774, 6.827, 7.861], [10.314, 10.197, 7.033], [3.97, 2.522, 8.689]], "Si": [[7.23, 1.683, 8.695], [3.934, 2.494, 1.899], [3.049, 9.792, 7.081], [7.172, 9.457, 8.532], [9.458, 8.817, 7.081], [0.382, 0.223, 8.141], [6.588, 5.943, 8.883], [0.279, 0.771, 0.188], [9.41, 5.965, 3.191], [6.893, 9.201, 5.663], [2.826, 8.025, 1.488], [5.367, 5.179, 4.691], [2.938, 5.047, 0.827], [3.427, 2.791, 4.574], [9.376, 5.519, 9.406], [6.712, 7.372, 3.19], [0.267, 6.87, 5.58], [10.104, 0.278, 2.946]]}}, "run_times": ["melt and quench on the learned potential PET-MAD-S 1.6 (with VASP's single points, to correct its pressure), 6 runs (96 to 99 atoms): 4,259 to 7,549 s each on 4 vCPUs (AMD EPYC, Intel Xeon).", "r²SCAN+rVV10 relaxation in VASP, 6 runs (96 to 99 atoms): 359 to 980 s each on 16 vCPUs (AMD EPYC, Intel Xeon).", "r²SCAN response to a field in VASP, 4 runs (96 to 99 atoms): 851 to 1,695 s each on 16 vCPUs (AMD EPYC, Intel Xeon).", "r²SCAN+rVV10 force constants in VASP, 4 runs (96 to 99 atoms): 547 to 868 s each on 16 vCPUs (AMD EPYC, Intel Xeon).", "r²SCAN+rVV10 elastic constants in VASP, 6 runs (96 to 99 atoms): 595 to 1,084 s each on 16 vCPUs (AMD EPYC, Intel Xeon).", "HSE06 levels in VASP, 4 runs (96 to 99 atoms): 132 to 221 s each on 16 vCPUs (AMD EPYC).", "r²SCAN optical spectrum in VASP, 4 runs (96 to 99 atoms): 464 to 767 s each on 16 vCPUs (AMD EPYC, Intel Xeon)."]}